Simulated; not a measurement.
{"material": "amorphous Ga₁₀Te₉₀", "family": "selector and phase-change alloys", "design": {"base": "Te", "second": "Ga", "second_percent": 10, "third": null, "third_percent": 0, "fourth": null, "fourth_percent": 0}, "nominal_atomic_percent": {"Ga": 10.0, "Te": 90.0}, "method": "One cell of this glass. A learned potential (a NEP) made a melt of about 100 atoms at 1400 K. The DFT code then cooled it on r²SCAN+rVV10's own forces, from 1200 to 300 K at 14 K/ps under 0.3 GPa, at Γ, with large-core PAW datasets, a cutoff of 300 eV, a smearing of 0.15 eV, steps of 12 fs and a loose convergence of the electrons. It then relaxed the atoms and the volume at 0 K, with its usual datasets. One cell's values scatter about the glass's. The load was chosen to bring six trial glasses near their measured densities when a learned potential cooled them. So fast a quench leaves more disorder than a real glass has, and the composition may really crystallise or unmix. The DFT code calculated the cells in r²SCAN+rVV10 at Γ, without spin. A cell counts as relaxed if no force is over 0.15 eV/Å. A learned potential proposes how the ions follow a strain or a field, and directions in which it slides are pinned. That can leave one cell's modulus a fifth too high. The moduli are Voigt's averages, an upper bound. Neighbours are counted within 0.4 Å of the sum of their covalent radii but not across four-membered rings, and their means are over the atoms. The mean bond length averages each kind of bond's median. The formation energy is from the elements' crystals, in the same build and at the same cutoff but on their own k-meshes, with no correction. The electrons' responses are plain r²SCAN's. ε∞ and the Born charges are by perturbation theory, on a shifted 2×2×2 mesh. The spectrum is the DFT code's, of independent electrons on a 2×2×2 mesh, with the empty bands raised by HSE06's shift. Tauc's line is fitted where α is 100,000 to 400,000 per cm. The index is at 1550 nm, from that spectrum alone. The index leaves out the defects' absorption, below the Tauc gap or under 0.25 eV in r²SCAN. From that cut up to the foot of the range of Tauc's fit, or to 0.2 eV above the cut if that is higher, ε₂ is capped by a curve of Tauc's form, (1 − cut/E)², which is scaled to meet the spectrum there, so that ε₂ falls to zero with no step. That shape is a choice. The cut, and the share of ε₂ that the cap keeps, are the whole glass's. A nearly gapless cell's index can be a fifth from the others'. In plain r²SCAN this cell's gap is 0.40 eV at Γ, but 0.24 eV on the spectrum's mesh, so a gap at Γ overstates its band gap.", "check_against_measurements": "None of these values has been checked against measurements.", "atoms_in_the_cell": {"Ga": 10, "Te": 90}, "density_g_per_cm3": 5.381, "youngs_modulus_gpa": null, "mean_coordination": 2.48, "mean_bond_length_angstrom": 2.76, "formation_energy_ev_per_atom": 0.015, "refractive_index": 3.979, "tauc_gap_ev": 0.789, "bulk_modulus_gpa": null, "shear_modulus_gpa": null, "hse06_gap_between_levels_at_gamma_ev": 0.584, "failures": ["It gave no response to a field. Its gap in r²SCAN is under 0.25 eV, at Γ or on a 2×2×2 mesh, which is too narrow for a response to a field."], "structure_relaxed_by_dft": {"cubic_cell_side_angstrom": 15.549, "positions_angstrom": {"Ga": [[0.098, 0.919, 6.456], [7.476, 5.734, 14.961], [12.806, 2.646, 3.67], [2.761, 13.161, 15.391], [14.215, 13.187, 13.492], [9.318, 6.077, 9.806], [0.17, 10.427, 0.519], [0.771, 7.898, 11.268], [10.306, 9.74, 9.587], [5.492, 0.254, 0.281]], "Te": [[13.074, 14.485, 15.424], [0.581, 4.988, 7.957], [8.428, 4.349, 8.026], [4.216, 10.07, 2.093], [3.985, 0.719, 12.233], [11.477, 5.898, 1.344], [2.486, 2.84, 1.734], [1.832, 14.097, 2.091], [6.288, 9.28, 0.326], [10.589, 9.917, 12.176], [1.824, 4.121, 5.613], [11.576, 10.811, 0.942], [8.974, 7.076, 5.28], [9.563, 14.218, 8.918], [4.065, 0.671, 2.506], [2.049, 9.955, 4.495], [8.993, 11.557, 0.088], [4.143, 6.794, 5.162], [7.703, 9.652, 8.963], [4.346, 7.964, 10.141], [8.05, 0.207, 0.938], [11.065, 7.463, 8.474], [0.955, 10.514, 11.821], [13.935, 10.852, 8.973], [5.993, 1.23, 8.511], [7.773, 8.243, 2.885], [5.212, 2.394, 14.327], [14.97, 12.549, 1.802], [0.733, 14.535, 9.793], [11.838, 3.547, 15.308], [1.767, 6.046, 12.857], [9.101, 3.174, 3.396], [5.137, 13.591, 14.53], [9.688, 1.18, 10.338], [7.665, 4.731, 12.531], [7.093, 4.626, 5.021], [2.92, 12.975, 5.37], [12.374, 0.94, 13.559], [12.734, 13.83, 4.085], [10.24, 14.899, 4.665], [11.351, 11.204, 3.628], [4.312, 10.48, 11.273], [10.538, 0.894, 6.901], [14.928, 3.804, 11.542], [13.091, 5.544, 10.147], [14.422, 8.938, 7.007], [1.834, 7.278, 3.504], [13.059, 13.412, 11.159], [11.41, 8.045, 4.256], [3.393, 11.755, 7.825], [14.562, 0.768, 4.038], [10.644, 12.663, 12.311], [9.671, 0.512, 13.016], [13.554, 1.874, 10.122], [13.642, 7.862, 11.542], [7.503, 7.329, 11.201], [7.002, 13.681, 7.831], [10.458, 4.761, 11.784], [11.232, 1.704, 1.781], [8.3, 13.286, 2.081], [6.617, 0.928, 11.151], [3.407, 14.138, 9.16], [14.88, 10.484, 4.719], [2.63, 10.508, 15.213], [3.779, 4.908, 11.25], [5.473, 5.163, 2.82], [2.594, 1.616, 6.415], [2.658, 2.504, 10.53], [15.029, 14.151, 7.389], [14.392, 10.505, 13.72], [15.289, 6.686, 15.296], [14.106, 4.793, 2.969], [14.808, 8.412, 1.909], [6.614, 15.141, 5.407], [11.02, 3.426, 5.487], [11.424, 11.473, 7.981], [5.152, 6.952, 14.89], [13.413, 6.31, 5.169], [5.755, 4.006, 8.585], [1.808, 7.964, 8.848], [7.044, 3.618, 0.926], [1.193, 14.016, 13.321], [5.678, 9.135, 4.691], [0.168, 1.698, 0.785], [5.427, 13.025, 4.08], [14.166, 2.896, 7.55], [9.339, 7.411, 0.147], [6.833, 11.673, 10.576], [0.665, 1.244, 13.683], [12.768, 6.804, 14.208]]}}, "notes_on_the_results": {"why_null": "Values of youngs_modulus_gpa, bulk_modulus_gpa and shear_modulus_gpa that aren't known to be sound are left out."}, "run_times": ["melt and quench on a learned NEP in LAMMPS, and an anneal on PET-MAD-S 1.6, of which only 4 hot melts are used here, 6 runs (100 atoms): 958 to 1,238 s each on 4 vCPUs (AMD EPYC).", "r²SCAN+rVV10 dynamics in the DFT code, for one of a quench's four stages, 16 runs (100 atoms): 168 to 232 s each on one H100.", "r²SCAN+rVV10 relaxation, 4 runs (100 atoms): 224 to 463 s each on 8 vCPUs (Intel Xeon).", "r²SCAN optical spectrum and HSE06 levels in the DFT code, 4 runs (100 atoms): 181 to 271 s each on 16 vCPUs (AMD EPYC, Intel Xeon).", "r²SCAN+rVV10 elastic constants in the DFT code, with the ions' moves proposed by the learned potential PET-MAD-S 1.6, 4 runs (100 atoms): 225 to 455 s each on 16 vCPUs (AMD EPYC, Intel Xeon).", "r²SCAN response to a field in the DFT code (100 atoms): 43 s on one H100.", "r²SCAN+rVV10 force constants in the DFT code, along moves proposed by the learned potential PET-MAD-S 1.6 (100 atoms): 131 s on 16 vCPUs (AMD EPYC)."]}